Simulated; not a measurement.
{"formula": "IrSi3", "space_group": "P6_3mc", "property": "sound speeds, the Debye temperature, and rough estimates of the thermal conductivity", "method": {"name": "Christoffel's equation for sound, starting from the crystal as relaxed in BLYP", "program": "dft", "in_general": "The elastic constants, from strained cells in the ground state's own method, give the speeds and the Debye temperature. Cahill's model gives the conductivity of a glass, and Slack's formula a rough one for the crystal, with no scattering calculated and the anharmonicity guessed from Poisson's ratio. In our test on 51 measured crystals, with r²SCAN's elastic constants, Slack's was typically off by a factor of 2.6, either way. The ground state's own program gives the stresses. Our own scripts fit the elastic constants to them, and apply the published formulas."}, "caution": "Some of these results are doubtful; see the notes after them.", "values": {"longitudinal_sound_speed_of_a_polycrystal_in_km/s": null, "shear_sound_speed_of_a_polycrystal_in_km/s": null, "Debye_mean_of_the_sound_speeds_in_km/s": null, "highest_sound_speed_in_any_direction_in_km/s": null, "lowest_sound_speed_in_any_direction_in_km/s": null, "acoustic_impedance_of_a_polycrystal_in_MRayl": null, "Debye_temperature_from_the_elastic_constants_in_K": null, "least_lattice_thermal_conductivity_at_300_K_by_Cahill's_model_in_W/(m_K)": null, "lattice_thermal_conductivity_at_300_K_by_Slack's_formula_in_W/(m_K)": null}, "structure": {"cell": {"a": 4.858, "c": 6.712}, "sites": [["Ir", "2b", "1/3", "2/3", 0], ["Si", "6c", 0.166, 0.834, 0.3068]], "relaxed_in": "BLYP", "starting_structure": "a calculated one from the Materials Project"}, "notes_on_the_results": {"notes": ["Sound, from the elastic constants by the DFT code's BLYP: there are no speeds to give.", "Stiffness: a strain of about 2% moves atoms by up to 0.50 Å, too far for the stresses to be taken as linear in it, so there are no reliable elastic constants. The crystal is very soft along that motion, or unstable. Atoms of the site Si move furthest, one of them roughly along [1−1−1], under the strain ε₁ = +0.5%, ε₂ = +1.5%, ε₄ = +1.5%, ε₅ = −2.6%, ε₆ = +1.7% (x along a and y in the plane of a and b).", "A linear fit to the stresses all the same gives, in GPa, C₁₁ = −85.4, C₁₂ = 316, C₁₃ = 45.2, C₃₃ = 162, C₄₄ = 1.9 (atoms relaxed under strains of about 2%, x along a and y in the plane of a and b). By those the crystal would be mechanically unstable. These numbers may be far off, and don't count as results."]}, "run_times": {"this_calculation": ["BLYP relaxation in a fixed cell for the elastic constants, 4 runs (8 atoms, 1,960 k-points): from 11 s (5 steps) to 6.6 min (18 steps) on 16 vCPUs, summing to 10 min."]}}